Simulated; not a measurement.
{"material": "amorphous Si₇₆Zr₂₄ oxynitride with 76% N", "family": "silicate glasses and oxynitrides", "design": {"base": "Si", "second": "Zr", "second_percent": 24, "third": null, "third_percent": 0, "fourth": null, "fourth_percent": 0, "nitrogen": 76}, "nominal_atomic_percent": {"N": 44.97, "O": 14.2, "Si": 31.03, "Zr": 9.8}, "method": "One cell of this glass, which learned potentials quenched from the melt and DFT then relaxed. One cell's values scatter about the glass's. Springs kept the hot anions from pairing. So fast a quench leaves more disorder than a real glass has, and the composition may really crystallise or unmix. VASP then calculated the cells in r²SCAN+rVV10 at one k-point, without spin. A cell counts as relaxed if no force is over 0.15 eV/Å. A learned potential proposes how the ions follow a strain or a field, and directions in which it slides are pinned. That can leave one cell's modulus a fifth too high. The moduli are Voigt's averages, an upper bound. Neighbours are counted within 1.32 times the cation's usual distance to its three nearest anions, and their means are over the cations. The mean bond length averages each kind of bond's median. The formation energy is from the elements' crystals and molecules, whose runs had their own cutoff and k-meshes, with no correction. The electrons' responses are plain r²SCAN's. The spectrum is of independent electrons on a finer mesh, with the empty bands raised by HSE06's shift. Tauc's line is fitted where α is 30,000 to 200,000 per cm, and no gap is given where it ends well below the cells' lowest transitions. The index is at 633 nm, from ε∞ in a finite field, with that spectrum's dispersion.", "check_against_measurements": {"summary": "Against measurements on dense films and bulk glasses of oxides and oxynitrides, this method's mean error, and its root-mean-square error in a change, were: density 1% low and 5% (45 cases); Young's modulus 18% low and 21% (29 cases); index 1% high and 3% (34 cases); dielectric constant κ 3% low and 37% (76 cases); Tauc gap 13% low and 23% (31 cases, and 1 with no value). Over amorphous materials of all sorts, they were 1% high and 2% for 50 bond lengths, and 1% high and 13% for 53 coordination numbers. No formation energy or thermal conductivity was compared.", "properties": {"density": {"bar": "met", "least_change_taken_as_resolved": "12%"}, "Young's modulus": {"bar": "missed, with an error in a change of 21% (23% among films), against a bar of 11% and 64% for predicting no change", "least_change_taken_as_resolved": "26%"}, "refractive index": {"bar": "missed, with an error in a change of 4.1% among films, against a bar of 3.5% and 19% for predicting no change", "least_change_taken_as_resolved": "7%"}, "dielectric constant κ": {"bar": "missed, with an error in a change of 37% (45% among films), against a bar of 15% and 90% for predicting no change", "least_change_taken_as_resolved": "45%"}, "Tauc gap": {"bar": "missed, with an error in a change of 23%, against a bar of 9% and 39% for predicting no change", "least_change_taken_as_resolved": "26%"}, "mean bond length": {"bar": "missed, with an error in a change of 2.7% among films, against a bar of 2% and 22% for predicting no change", "least_change_taken_as_resolved": "4%"}, "mean coordination number": {"bar": "missed, with an error in a change of 13% (15% among films), against a bar of 10% and 69% for predicting no change", "least_change_taken_as_resolved": "17%"}}}, "atoms_in_the_cell": {"N": 44, "O": 14, "Si": 30, "Zr": 10}, "density_g_per_cm3": 3.704, "youngs_modulus_gpa": 176.941, "mean_coordination": 4.475, "mean_bond_length_angstrom": 1.877, "formation_energy_ev_per_atom": -1.669, "bulk_modulus_gpa": 151.797, "shear_modulus_gpa": 67.756, "failures": [], "structure_from_the_learned_potential": {"cubic_cell_side_angstrom": 10.514, "positions_angstrom": {"N": [[5.525, 5.165, 1.824], [4.551, 0.517, 10.295], [3.549, 2.793, 4.456], [2.652, 3.261, 10.328], [2.355, 4.657, 2.462], [5.928, 2.516, 9.18], [0.321, 3.751, 1.279], [5.959, 8.541, 10.011], [0.631, 3.025, 4.036], [9.234, 3.493, 6.423], [8.591, 6.467, 5.729], [8.183, 7.324, 8.534], [6.021, 7.414, 6.862], [0.919, 2.715, 8.287], [5.542, 0.775, 4.665], [8.68, 8.92, 0.403], [7.996, 10.155, 8.985], [3.693, 6.302, 6.187], [8.949, 0.984, 4.724], [10.134, 5.849, 3.309], [7.346, 1.304, 6.893], [5.893, 5.91, 4.485], [4.637, 8.509, 4.864], [6.348, 3.182, 4.326], [4.72, 4.975, 8.97], [1.709, 1.216, 5.947], [9.523, 6.54, 0.478], [2.428, 8.961, 3.359], [9.821, 0.749, 7.147], [7.511, 7.101, 2.404], [7.373, 4.985, 9.981], [7.09, 0.483, 0.912], [0.579, 0.307, 3.281], [8.01, 9.223, 6.288], [3.432, 8.602, 8.98], [6.938, 2.887, 1.089], [2.204, 5.74, 8.071], [5.26, 10.465, 7.82], [10.072, 8.577, 4.613], [4.819, 9.939, 2.326], [10.068, 5.246, 8.702], [0.648, 7.923, 9.273], [1.54, 0.195, 8.765], [4.745, 2.041, 1.738]], "O": [[6.78, 4.479, 7.352], [8.284, 4.7, 1.902], [2.347, 0.34, 1.286], [0.912, 6.356, 5.565], [9.852, 1.009, 0.212], [8.99, 2.078, 2.532], [2.09, 4.019, 6.195], [4.94, 7.557, 2.471], [1.691, 5.833, 0.056], [0.655, 8.816, 1.303], [7.59, 9.727, 3.499], [1.66, 8.867, 6.876], [4.842, 2.5, 6.804], [8.944, 2.89, 9.114]], "Si": [[8.504, 0.086, 0.046], [9.931, 3.627, 8.035], [0.677, 4.374, 2.928], [10.025, 6.832, 4.822], [1.865, 4.414, 0.813], [4.762, 9.669, 9.286], [1.986, 2.702, 5.121], [5.871, 1.739, 0.286], [8.756, 9.675, 4.667], [5.039, 2.311, 5.117], [0.919, 1.177, 7.465], [7.565, 8.582, 9.502], [4.021, 0.536, 1.38], [7.763, 7.486, 6.823], [10.218, 8.107, 0.22], [5.871, 1.551, 7.764], [8.928, 6.206, 2.079], [8.836, 1.881, 6.202], [0.971, 6.194, 9.142], [6.84, 4.546, 1.074], [6.027, 6.374, 2.887], [6.238, 4.223, 8.864], [8.721, 5.981, 9.508], [8.364, 10.504, 7.446], [1.838, 9.02, 8.497], [10.147, 1.633, 3.597], [4.1, 8.77, 3.299], [5.051, 6.975, 5.476], [1.439, 9.823, 2.284], [2.151, 5.686, 6.345]], "Zr": [[8.999, 2.996, 0.613], [4.239, 3.772, 2.763], [6.598, 8.916, 1.649], [3.173, 3.748, 8.383], [6.913, 1.434, 3.092], [1.346, 1.629, 10.21], [5.839, 9.794, 5.93], [7.417, 4.631, 5.535], [4.31, 6.826, 8.177], [1.386, 9.675, 5.069]]}}, "structure_relaxed_by_dft": {"cubic_cell_side_angstrom": 10.517, "positions_angstrom": {"N": [[5.514, 5.171, 1.82], [4.576, 0.511, 10.302], [3.56, 2.816, 4.442], [2.62, 3.287, 10.322], [2.332, 4.665, 2.461], [5.961, 2.512, 9.182], [0.288, 3.78, 1.284], [5.947, 8.528, 10.001], [0.629, 3.025, 4.034], [9.248, 3.489, 6.449], [8.597, 6.469, 5.732], [8.192, 7.321, 8.531], [6.025, 7.421, 6.863], [0.964, 2.714, 8.256], [5.531, 0.781, 4.677], [8.657, 8.901, 0.416], [8.012, 10.143, 8.994], [3.712, 6.301, 6.21], [8.957, 0.978, 4.732], [10.116, 5.854, 3.318], [7.361, 1.302, 6.912], [5.898, 5.906, 4.491], [4.634, 8.512, 4.865], [6.372, 3.18, 4.347], [4.713, 4.964, 8.965], [1.723, 1.21, 5.922], [9.512, 6.535, 0.473], [2.431, 8.964, 3.336], [9.832, 0.745, 7.159], [7.506, 7.104, 2.401], [7.36, 4.986, 9.97], [7.108, 0.495, 0.922], [0.596, 0.309, 3.281], [8.005, 9.219, 6.29], [3.423, 8.608, 8.988], [6.925, 2.893, 1.098], [2.202, 5.746, 8.074], [5.264, 10.466, 7.821], [10.077, 8.583, 4.615], [4.833, 9.951, 2.329], [10.077, 5.255, 8.692], [0.638, 7.94, 9.276], [1.557, 0.211, 8.763], [4.732, 2.044, 1.733]], "O": [[6.779, 4.485, 7.339], [8.27, 4.699, 1.897], [2.344, 0.337, 1.257], [0.926, 6.368, 5.553], [9.871, 0.962, 0.253], [8.989, 2.068, 2.557], [2.1, 4.035, 6.18], [4.951, 7.566, 2.48], [1.674, 5.86, 0.064], [0.629, 8.818, 1.307], [7.587, 9.735, 3.497], [1.665, 8.881, 6.877], [4.836, 2.506, 6.813], [9.033, 2.878, 9.17]], "Si": [[8.509, 0.064, 0.056], [9.972, 3.623, 8.049], [0.657, 4.387, 2.934], [10.026, 6.843, 4.827], [1.839, 4.434, 0.81], [4.76, 9.67, 9.285], [1.999, 2.71, 5.112], [5.88, 1.742, 0.283], [8.756, 9.677, 4.674], [5.041, 2.33, 5.124], [0.94, 1.169, 7.448], [7.557, 8.569, 9.499], [4.025, 0.535, 1.371], [7.765, 7.484, 6.827], [10.204, 8.1, 0.219], [5.882, 1.551, 7.767], [8.924, 6.204, 2.078], [8.852, 1.879, 6.219], [0.966, 6.212, 9.139], [6.828, 4.549, 1.063], [6.026, 6.369, 2.892], [6.235, 4.223, 8.855], [8.722, 5.968, 9.507], [8.374, 10.497, 7.458], [1.831, 9.038, 8.51], [10.16, 1.622, 3.612], [4.104, 8.778, 3.297], [5.056, 6.974, 5.48], [1.436, 9.828, 2.266], [2.164, 5.704, 6.344]], "Zr": [[8.993, 2.951, 0.664], [4.212, 3.788, 2.732], [6.595, 8.915, 1.659], [3.15, 3.764, 8.368], [6.899, 1.43, 3.098], [1.323, 1.646, 10.206], [5.834, 9.798, 5.931], [7.448, 4.612, 5.533], [4.328, 6.833, 8.214], [1.404, 9.669, 5.059]]}}, "run_times": ["melt and quench on the learned potential PET-MAD-S 1.6 (with VASP's single points, to correct its pressure), 6 runs (98 atoms): 4,776 to 6,876 s each on 4 vCPUs (AMD EPYC, Intel Xeon).", "r²SCAN+rVV10 relaxation in VASP, 6 runs (98 atoms): 197 to 542 s each on 16 vCPUs (AMD EPYC, Intel Xeon).", "r²SCAN response to a field in VASP, 4 runs (98 atoms): 767 to 1,526 s each on 16 vCPUs (AMD EPYC, Intel Xeon).", "r²SCAN+rVV10 force constants in VASP, 4 runs (98 atoms): 515 to 643 s each on 16 vCPUs (AMD EPYC).", "r²SCAN+rVV10 elastic constants in VASP, 6 runs (98 atoms): 621 to 1,432 s each on 16 vCPUs (AMD EPYC, Intel Xeon).", "HSE06 levels in VASP, 4 runs (98 atoms): 146 to 770 s each on 16 vCPUs (AMD EPYC, Intel Xeon).", "r²SCAN optical spectrum in VASP, 4 runs (98 atoms): 420 to 660 s each on 16 vCPUs (AMD EPYC, Intel Xeon)."]}